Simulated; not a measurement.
{"formula": "NaZn(OH)3·3H2O", "space_group": "P-1", "property": "refractive index and optical absorption", "method": {"name": "r²SCAN+rVV10 by independent particles, moved to HSE06's gap, without excitons, local fields, phonons or spin–orbit coupling", "program": "dft", "known_error": "In our tests on 54 crystals with direct gaps over 1.2 eV, it missed the refractive index measured below the gap by 3% on average, while Abbe numbers were about a quarter too high, and absorption near the edge was often only half the measured."}, "notes": ["Local fields would lower the index and the absorption most for light polarised perpendicular to its chains.", "The remaining notes are on the crystal's structure and ground state.", "A crystal with this formula and space group has been made, but this one began from another, predicted structure, and needn't have the same arrangement of atoms.", "The gap in r²SCAN+rVV10 is typically 20 to 30% too narrow, by our tests."], "structure": {"cell": {"a": 3.275, "b": 7.987, "c": 11.036, "alpha": 83.93, "beta": 80.75, "gamma": 85.69}, "sites": [["Na", "2i", 0.0825, 0.2142, 0.2263], ["Zn", "2i", 0.4053, 0.5869, 0.3268], ["O", "2i", 0.1317, 0.9774, 0.1228], ["O", "2i", 0.0842, 0.5467, 0.6501], ["O", "2i", 0.2887, 0.7705, 0.4336], ["O", "2i", 0.3588, 0.6625, 0.9066], ["O", "2i", 0.5017, 0.6639, 0.149], ["O", "2i", 0.5246, 0.1005, 0.3626], ["H", "2i", 0.0059, 0.8121, 0.4291], ["H", "2i", 0.1206, 0.0289, 0.9111], ["H", "2i", 0.1272, 0.6187, 0.5722], ["H", "2i", 0.2532, 0.8611, 0.1348], ["H", "2i", 0.2085, 0.3134, 0.8715], ["H", "2i", 0.4115, 0.6699, 0.9906], ["H", "2i", 0.414, 0.8585, 0.5618], ["H", "2i", 0.4589, 0.9819, 0.3821], ["H", "2i", 0.4109, 0.5424, 0.893]], "relaxed_in": "r²SCAN+rVV10", "starting_structure": "a calculated one from the Alexandria database"}, "values": {"refractive_index_at_long_wavelengths": 1.5, "electronic_permittivity": 2.26, "refractive_index_at_589_nm": 1.52, "refractive_index_at_589_nm_by_polarisation": {"at 32° from a": 1.5, "at 47° from c": 1.52, "at 36° from b": 1.53}, "birefringence_at_long_wavelengths": 0.028, "birefringence_at_589_nm": 0.029, "abbe_number": 63, "onset_of_direct_absorption_at_1_per_μm_eV": 5.73, "onset_above_band_gap_eV": 0.11, "onset_of_direct_absorption_at_10_per_μm_eV": 6.5, "direct_absorption_at_589_nm_per_μm": 0, "efficiency_of_an_ideal_solar_cell_0.5_μm_thick_by_direct_absorption_percent": 0.0}, "ground_state": {"method": "r²SCAN+rVV10", "program": "dft", "energy_above_hull_meV_per_atom": 8, "magnetic_order": "none"}, "notes_on_the_results": {"notes": ["Every transition is moved up by 1.48 eV, which makes the least direct gap 5.64 eV, as in HSE06. That is also its band gap, to within 0.02 eV.", "The transition across r²SCAN+rVV10's least direct gap, at Γ, is forbidden or nearly so: its Kane energy 2|p|²/m is under 0.01 eV. The first transition at that point whose mean Kane energy is 1 eV or more lies 0.03 eV higher.", "Some polarisation reaches 1 per μm at 5.68 eV, and at 6.06 eV all of them do, a spread of 0.38 eV. The first polarisation lies at 33° from b and the last at 32° from c, 90° apart.", "The onsets share the error of HSE06's gap. In our tests on crystals other than halides to which it gave 4 to 6 eV, HSE06 missed 14 measured band gaps by 0.4 eV on average, nearly always too narrow, and 28 edges of absorption by as much, either way."]}, "run_times": {"this_property": ["HSE06 single point with band energies (34 atoms, 24 k-points, bands at 4 k-points): 17 s on 16 vCPUs (Intel Xeon).", "r²SCAN+rVV10 single point with independent-particle optics (34 atoms, 64 k-points, 32-point k-mesh for the optics, 141 bands, k·p interpolation between the k-points): 25 s on 16 vCPUs (Intel Xeon).", "r²SCAN+rVV10 single point with independent-particle optics (34 atoms, 64 k-points, 1 k-point for the optics, 49 empty bands): 22 s on 16 vCPUs (Intel Xeon).", "Together these used 17 vCPU-minutes."]}}